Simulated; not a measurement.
{"formula": "C16H10CuF6N2O2", "space_group": "P-1", "property": "electric field gradients and quadrupole couplings", "method": {"name": "r²SCAN+rVV10", "program": "dft", "known_error": "In our tests on 74 crystals, none a known magnet or with a U, 83 quadrupole couplings lay typically 10% from the measured ones, but small ones can be far off, and in four salts with nearly degenerate d orbitals Fe's Mössbauer splittings were mostly 1.6 to 3 times too large."}, "notes": ["The gradients are for atoms at rest. Vzz is the tensor's principal value of largest size. A coupling is the size of eQVzz/h, for the isotope's tabulated quadrupole moment Q (Stone, IAEA, INDC(NDS)-0833, 2021). A site's number counts its element's sites in the structure's order.", "The gradients are those of the magnetic state, whose order, uneven filling of the orbitals or slight distortion can give a site a gradient or an asymmetry that the structure's symmetry forbids. Where it makes a site's atoms differ, the largest is given. An NQR line leaves out the hyperfine field of that order, which would split it.", "Our tests had no ²H, and no ¹⁴N in a molecule. Where water or a CH₃, NH₃ or NH₄ group turns, a measured coupling is an average, and can be far smaller.", "The remaining notes are on the crystal's structure and ground state.", "Without a U, the gap in r²SCAN+rVV10 of a compound with moments on an open d shell can be several times too narrow.", "r²SCAN+rVV10 can choose the wrong magnetic order, or give one to a crystal that really has none."], "caution": "Some of these results are doubtful; see the notes after them.", "structure": {"cell": {"a": 7.983, "b": 9.527, "c": 10.819, "alpha": 87.24, "beta": 72.48, "gamma": 69.66}, "sites": [["N", "2i", 0.0992, 0.114, 0.2671], ["N", "2i", 0.3499, 0.8715, 0.5196], ["H", "2i", 0.0594, 0.1074, 0.9665], ["H", "2i", 0.0457, 0.7121, 0.5936], ["H", "2i", 0.1794, 0.6421, 0.9521], ["H", "2i", 0.2243, 0.5445, 0.728], ["H", "2i", 0.2624, 0.138, 0.7482], ["H", "2i", 0.297, 0.894, -0.0126], ["H", "2i", 0.3126, 0.3547, 0.2911], ["H", "2i", 0.3436, 0.4756, 0.4802], ["H", "2i", 0.4429, 0.6808, 0.401], ["H", "2i", 0.4868, 0.9117, 0.7768], ["Cu", "2i", 0.2145, 0.9879, 0.3961], ["C", "2i", 0.0301, 0.6748, 0.3133], ["C", "2i", 0.03, 0.1508, 0.0644], ["C", "2i", 0.0263, 0.7474, 0.6919], ["C", "2i", 0.0883, 0.1665, 0.6297], ["C", "2i", 0.1011, 0.7094, 0.8908], ["C", "2i", 0.1342, 0.0633, 0.1427], ["C", "2i", 0.1273, 0.6554, 0.7666], ["C", "2i", 0.2349, 0.0871, 0.6728], ["C", "2i", 0.2807, 0.925, 0.0863], ["C", "2i", 0.356, 0.9366, 0.6265], ["C", "2i", 0.406, 0.8371, 0.1447], ["C", "2i", 0.4087, 0.2922, 0.3431], ["C", "2i", 0.4254, 0.3596, 0.4479], ["C", "2i", 0.4547, 0.7264, 0.4863], ["C", "2i", 0.4365, 0.3021, 0.9301], ["C", "2i", 0.4812, 0.8556, 0.6942], ["O", "2i", 0.0338, 0.1267, 0.5396], ["O", "2i", 0.4114, 0.8529, 0.2606], ["F", "2i", 0.0228, 0.427, 0.6077], ["F", "2i", -0.0201, 0.3538, 0.8038], ["F", "2i", 0.2115, 0.6443, 0.3025], ["F", "2i", 0.2748, 0.3185, 0.9068], ["F", "2i", 0.4739, 0.4283, 0.8937], ["F", "2i", 0.4044, 0.2997, 0.0594]], "relaxed_in": "r²SCAN+rVV10", "starting_structure": "a measured one from the Crystallography Open Database"}, "values": {"sites": {"N1": {"Vzz_1e21_V_per_m2": -4.72, "asymmetry": 0.37, "isotope": "14N", "quadrupole_coupling_size_MHz": 2.33, "highest_NQR_line_MHz": 1.97}, "N2": {"Vzz_1e21_V_per_m2": -4.99, "asymmetry": 0.28, "isotope": "14N", "quadrupole_coupling_size_MHz": 2.47, "highest_NQR_line_MHz": 2.02}, "H1": {"Vzz_1e21_V_per_m2": 2.86, "asymmetry": 0.07, "isotope": "2H", "quadrupole_coupling_size_MHz": 0.197, "highest_NQR_line_MHz": 0.151}, "H2": {"Vzz_1e21_V_per_m2": 2.81, "asymmetry": 0.07, "isotope": "2H", "quadrupole_coupling_size_MHz": 0.194, "highest_NQR_line_MHz": 0.149}, "H3": {"Vzz_1e21_V_per_m2": 2.86, "asymmetry": 0.04, "isotope": "2H", "quadrupole_coupling_size_MHz": 0.198, "highest_NQR_line_MHz": 0.15}, "H4": {"Vzz_1e21_V_per_m2": 2.93, "asymmetry": 0.07, "isotope": "2H", "quadrupole_coupling_size_MHz": 0.202, "highest_NQR_line_MHz": 0.155}, "H5": {"Vzz_1e21_V_per_m2": 2.88, "asymmetry": 0.12, "isotope": "2H", "quadrupole_coupling_size_MHz": 0.199, "highest_NQR_line_MHz": 0.155}, "H6": {"Vzz_1e21_V_per_m2": 2.93, "asymmetry": 0.13, "isotope": "2H", "quadrupole_coupling_size_MHz": 0.203, "highest_NQR_line_MHz": 0.158}, "H7": {"Vzz_1e21_V_per_m2": 2.88, "asymmetry": 0.04, "isotope": "2H", "quadrupole_coupling_size_MHz": 0.199, "highest_NQR_line_MHz": 0.151}, "H8": {"Vzz_1e21_V_per_m2": 2.94, "asymmetry": 0.06, "isotope": "2H", "quadrupole_coupling_size_MHz": 0.203, "highest_NQR_line_MHz": 0.155}, "H9": {"Vzz_1e21_V_per_m2": 2.82, "asymmetry": 0.08, "isotope": "2H", "quadrupole_coupling_size_MHz": 0.195, "highest_NQR_line_MHz": 0.15}, "H10": {"Vzz_1e21_V_per_m2": 2.87, "asymmetry": 0.07, "isotope": "2H", "quadrupole_coupling_size_MHz": 0.198, "highest_NQR_line_MHz": 0.152}, "Cu": {"Vzz_1e21_V_per_m2": -6.71, "asymmetry": 0.46, "Vzz_axis": "at 84° to its shortest bond (to O)", "isotope": "63Cu", "quadrupole_coupling_size_MHz": 35.7, "highest_NQR_line_MHz": 18.5}, "C1": {"Vzz_1e21_V_per_m2": -4.32, "asymmetry": 0.01}, "C2": {"Vzz_1e21_V_per_m2": 2.5, "asymmetry": 0.33}, "C3": {"Vzz_1e21_V_per_m2": 3.16, "asymmetry": 0.97}, "C4": {"Vzz_1e21_V_per_m2": -2.38, "asymmetry": 0.35}, "C5": {"Vzz_1e21_V_per_m2": 4.0, "asymmetry": 0.06}, "C6": {"Vzz_1e21_V_per_m2": 2.72, "asymmetry": 0.98}, "C7": {"Vzz_1e21_V_per_m2": 2.52, "asymmetry": 0.12}, "C8": {"Vzz_1e21_V_per_m2": -0.9, "asymmetry": 0.86}, "C9": {"Vzz_1e21_V_per_m2": -0.65, "asymmetry": 0.47}, "C10": {"Vzz_1e21_V_per_m2": 2.79, "asymmetry": 0.91}, "C11": {"Vzz_1e21_V_per_m2": -2.35, "asymmetry": 0.52}, "C12": {"Vzz_1e21_V_per_m2": 3.99, "asymmetry": 0.05}, "C13": {"Vzz_1e21_V_per_m2": 2.51, "asymmetry": 0.12}, "C14": {"Vzz_1e21_V_per_m2": 3.15, "asymmetry": 0.93}, "C15": {"Vzz_1e21_V_per_m2": -4.27, "asymmetry": 0.04}, "C16": {"Vzz_1e21_V_per_m2": 2.64, "asymmetry": 0.28}, "O1": {"Vzz_1e21_V_per_m2": 12.2, "asymmetry": 0.82, "isotope": "17O", "quadrupole_coupling_size_MHz": 7.53, "highest_NQR_line_MHz": 2.05}, "O2": {"Vzz_1e21_V_per_m2": 11.9, "asymmetry": 0.51, "isotope": "17O", "quadrupole_coupling_size_MHz": 7.37, "highest_NQR_line_MHz": 2.11}, "F1": {"Vzz_1e21_V_per_m2": 26.9, "asymmetry": 0.03}, "F2": {"Vzz_1e21_V_per_m2": 27.2, "asymmetry": 0.04}, "F3": {"Vzz_1e21_V_per_m2": 27.1, "asymmetry": 0.04}, "F4": {"Vzz_1e21_V_per_m2": 27.2, "asymmetry": 0.03}, "F5": {"Vzz_1e21_V_per_m2": 27.3, "asymmetry": 0.04}, "F6": {"Vzz_1e21_V_per_m2": 27.1, "asymmetry": 0.04}}}, "ground_state": {"method": "r²SCAN+rVV10", "program": "dft", "energy_above_hull_meV_per_atom": 305, "magnetic_order": "ferromagnetic", "kind_of_order_is_decided_in_this_method": false}, "notes_on_the_results": {"notes": ["By Löwdin's projections, Cu's d orbitals hold 9.32 electrons, and dxy + dx²−y² − (dxz + dyz)/2 − dz² is −0.54, with z along the axis of Vzz. These counts move charge from anions to cations, so they compare only between sites with like neighbours, and to about 0.03 electron. A positive imbalance makes Vzz more positive, but uneven p orbitals, which aren't counted, often outweigh it.", "Where the asymmetry is near 1, Vzz's sign and axis say little.", "The remaining notes are on the crystal's structure and ground state.", "The crystal's relaxation moved far from the starting structure.", "Its volume ends 9% smaller than in the measured structure from which it began. The calculation leaves out thermal and zero-point expansion.", "The magnetic order is undecided, since the lowest states are too close to rank with confidence."]}, "run_times": {"this_property": ["r²SCAN+rVV10 single point with electric field gradients (74 atoms, 60 k-points, spin-polarised): 3.5 min on 16 vCPUs (Intel Xeon).", "r²SCAN+rVV10 single point (74 atoms, 60 k-points, spin-polarised): 3.7 min on 16 vCPUs (Intel Xeon).", "Together these used 1.9 vCPU-hours."]}}